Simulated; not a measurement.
{"formula": "Pt8Cu2In", "space_group": "C2/m", "property": "optical response and colour of a metal", "method": {"name": "r²SCAN", "program": "dft", "known_error": "In our tests on 21 metals, its reflectance near 633 nm missed the measured one by 4 percentage points in the median, but by 19 to 28 in copper, TiN and AuAl₂, and in an earlier test by 38 in VN."}, "notes": ["The spectrum is that of independent particles, without local fields or spin–orbit coupling. The free electrons' damping isn't calculated, but taken as 0.1 eV. The transitions between bands are smeared by 0.1 eV, and their lifetimes, which would smooth peaks and dips, are left out.", "A reflectance is a flat surface's at normal incidence, and the colour is that of its mirror reflection in daylight. They and ε are means over polarisations. The film is free-standing and has that mean ε, and the sunlight is AM1.5G. The sphere is far smaller than the wavelength, and a value for a range is a mean over photon energy.", "The lowest plasmon is taken as the first energy at which ε₁ rises through zero with an ε₂ under 2, or under 5 if that zero is sharp."], "structure": {"cell": {"a": 14.114, "b": 3.922, "c": 6.209, "beta": 105.7}, "sites": [["Pt", "4i", 0.0975, 0, 0.4564], ["Pt", "4i", 0.1835, 0, 0.9152], ["Pt", "4i", 0.3578, 0, 0.8029], ["Pt", "4i", 0.4503, 0, 0.2791], ["Cu", "4i", 0.2726, 0, 0.3634], ["In", "2a", 0, 0, 0]], "relaxed_in": "r²SCAN", "starting_structure": "a calculated one from the Alexandria database"}, "values": {"unscreened_plasma_energy_of_free_electrons_eV": 3.36, "least_unscreened_plasma_energy_over_polarisations_eV": 3.19, "polarisation_of_plasmon_and_onset": "in the direction in which the crystal conducts best", "lowest_plasmon_eV": null, "interband_onset_eV": null, "reflectance_percent": {"450 nm": 63, "550 nm": 68, "633 nm": 70, "650 nm": 70}, "permittivity_at_633_nm": {"ε1": -15, "ε2": 28}, "interband_ε2": {"0.5 eV": 120, "0.75 eV": 78, "1 eV": 63, "1.25 eV": 52, "1.5 eV": 44, "2 eV": 26, "3 eV": 12, "5 eV": 5.1}, "plasmonic_quality_−ε1/ε2_at_633_nm": 0.53, "colour_CIELAB": {"L*": 86, "a*": 0, "b*": 4, "C*": 4}, "sunlight_absorbed_by_an_opaque_piece_percent": 31, "daylight_through_a_10_nm_film_percent": 17, "width_of_hyperbolic_range_eV": 0.0, "absorption_of_a_small_sphere_in_water_um2_per_um3": {"400 to 700 nm": 13, "700 to 1350 nm": 2.9}, "mean_interband_ε2_from_800_to_2500_nm": 67}, "ground_state": {"method": "r²SCAN", "program": "dft", "energy_above_hull_meV_per_atom": 47, "magnetic_order": "none"}, "notes_on_the_results": {"notes": ["The free electrons' plasma energy is 3.36 eV (3.6 at 29° from c, 3.3 at 14° from a and 3.2 along b). The plasmon is given for light polarised in the direction in which the crystal conducts best. That polarisation's ε₁ first rises through zero at 5.52 eV, but with an ε₂ of 5.0 that is too damped to count as a plasmon. With such a loss a zero counts only if its width is under a fifth of its energy, and this one's width is more than that energy. That polarisation has no plasmon up to 24 eV.", "Up to 8 eV, the mean ε₂ of the transitions between bands has a local peak of 5.9 at 6.8 eV. For light polarised in the direction in which the crystal conducts best, the ε₂ of the transitions between bands is already over 1 at 0.3 eV, the lowest energy that is looked at, so no onset is given.", "At 633 nm, depending on the polarisation, the reflectance runs from 68 to 72%, a contrast of 4 points.", "The absorption of a small sphere of it in water has no strong, clear peak between 0.5 and 5 eV, but rises to 87 μm² per μm³ by 5 eV. The sphere's plasmon needs ε₁ near −3.5 and a small ε₂.", "From 1.04 eV to 1.24 eV, ε₁ is negative for one polarisation and positive for another, and that is the widest of several such stretches. But to count as hyperbolic it has to be larger in size than ε₂ in both, and no such range is 0.05 eV wide. Within that stretch it comes nearest at 1.12 eV, where ε is −25 + 57i at 30° from a and 2.8 + 49i at 15° from c."]}, "run_times": {"this_property": ["r²SCAN single point with independent-particle optics (11 atoms, 392 k-points, 196-point k-mesh for the optics, 190 bands, k·p interpolation between the k-points): 83 s on 16 vCPUs (Intel Xeon)."]}}